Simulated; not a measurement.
{"formula": "Y3Fe2CoNi6", "space_group": "R-3m", "property": "magnetic ground state among collinear orders", "method": {"name": "r²SCAN", "program": "dft", "known_error": "On metals of V to Ni other than oxides and halides in our tests, it told rightly whether a magnet has a net moment or is an antiferromagnet in 82 of 96, made strong magnets' net moments 14% too large on average, and gave moments to 13 of 22 that have no magnetic order. Its competing phases and elements may have used any of our builds. Put on one zero, their energies agreed within 0.13 meV per atom in nine of ten, but about one magnetic run in fifty ended in another state."}, "notes": ["The moments are spins alone, and a site's is that within a sphere whose radius is about 0.4 of its atom's shortest bond.", "A label such as Y1 counts that element's sites, in the structure's order.", "Moments that are too large can reverse the polarisation's sign, as they do in iron.", "r²SCAN puts the magnetic metals Cr, Fe and Co too low in energy beside many of their compounds, so one that has been made can seem unstable, most of all where that element is among its competing phases.", "In our tests r²SCAN made most magnetic metals' net moments too large, a few by over half. A weak moment can be several times too large, and even a large one may not be real."], "caution": "Some of these results are doubtful; see the notes after them.", "values": {"magnetic_order": "ferromagnetic", "kind_of_order_is_decided_in_this_method": true, "net_moment_μB_per_formula_unit": 8.02, "magnetisation_T": 0.53, "site_moments_μB": {"Y1": -0.13, "Y2": -0.2, "Fe": 2.89, "Co": 1.57, "Ni": 0.46}, "spin_polarisation_at_fermi_level_percent": -29, "list_of_orders_from_another_structure_or_filling": [{"order": "parallel spins", "energy_meV_per_magnetic_atom": 0}, {"order": "spins opposed in none of the Fe–Fe pairs at 2.89 Å and half of the Co–Fe pairs at 4.05 Å", "energy_meV_per_magnetic_atom": 22}, {"order": "spins opposed in 1/3 of the Fe–Fe pairs at 2.89 Å and none of the Co–Fe pairs at 4.05 Å", "energy_meV_per_magnetic_atom": 79}, {"order": "Co opposed to Fe (spins opposed in none of the Fe–Fe pairs at 2.89 Å and all of the Co–Fe pairs at 4.05 Å)", "energy_meV_per_magnetic_atom": 82}, {"order": "spins opposed in all of the Fe–Fe pairs at 2.89 Å and none of the Co–Fe pairs at 4.05 Å", "energy_meV_per_magnetic_atom": 252}]}, "structure": {"cell": {"a": 5.032, "c": 24.006}, "sites": [["Y", "3a", 0, 0, 0], ["Y", "6c", 0, 0, 0.1388], ["Fe", "6c", 0, 0, 0.3326], ["Co", "3b", 0, 0, 0.5], ["Ni", "18h", 0.166, 0.834, 0.4143]], "relaxed_in": "r²SCAN", "starting_structure": "a calculated one from the Open Quantum Materials Database"}, "ground_state": {"method": "r²SCAN", "program": "dft", "energy_above_hull_meV_per_atom": 67}, "notes_on_the_results": {"notes": ["By their coarse meshes of k-points, the list's energies can be several meV off.", "The runs in the list of orders may have had another structure, spin state or filling of the orbitals than the ground state, so their energies needn't measure the coupling of its spins.", "The polarisation is averaged over about 0.1 eV, and is negative since it favours the minority spin.", "This is the lowest state found from 12 collinear starts and from another calculation's result. The list's distances and energies, per Fe or Co atom, are from rougher runs with fewer k-points, on the structure relaxed from parallel spins. With the two compared states relaxed and with the full k-points, the best other state lies 37 meV per Fe or Co atom higher. The two may differ in their structure, moments or orbitals as well as their order, so that needn't be a coupling of the spins, and the lead may be smaller. The list leaves out further states.", "The search for the ground state also went on from the structure and moments of another calculation of this crystal, which had ended lower than its usual starts, and whose times aren't counted here."]}}